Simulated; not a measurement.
{"formula": "Ba4Hf3TiO12", "space_group": "Amm2", "property": "large polarons", "method": {"name": "r²SCAN, by Fröhlich's model and Feynman's solution of it, from the band masses, the Born charges and the vibrations at Γ", "program": "dft", "known_error": "In our tests on six simple semiconductors and halides, the electrons' coupling lay within 20% of the value that follows from measurements in five (listed by Devreese, arXiv:cond-mat/0004497) and was half of it in CuCl (whose measured phonon we took from memory), and holes, edges of d or f bands and compounds of Pb, Bi or Po weren't tested."}, "notes": ["Spin–orbit coupling is left out. Where an edge is made of the levels of Hf, other than s levels, it can change that carrier's mass severalfold, and the other values change with the mass.", "Masses are in electron masses, at the polar phonons' energy from each band edge, and α is the Fröhlich coupling. The model leaves out short-range forces, which can trap a carrier whatever its α.", "The remaining notes are on the crystal's structure and ground state.", "In a wide-gap oxide of Ti, V, Nb, Ta, Mo or W, the gap in r²SCAN is typically 0 to 15% below the measured edge of absorption, by our tests."], "structure": {"cell": {"a": 16.438, "b": 5.881, "c": 5.898}, "sites": [["Ba", "4c", 0.1272, 0, 0], ["Ba", "4c", 0.3808, 0, 0.0103], ["Hf", "2a", 0, 0, 0.4995], ["Hf", "4c", 0.2543, 0, 0.501], ["Ti", "2b", 0.5, 0, 0.5349], ["O", "4c", 0.1273, 0, 0.4989], ["O", "4c", 0.3822, 0, 0.4903], ["O", "4d", 0, 0.2501, 0.2495], ["O", "4e", 0.5, 0.2382, 0.7372], ["O", "8f", 0.2539, 0.2497, 0.7497]], "relaxed_in": "r²SCAN", "starting_structure": "a guess, made by putting other elements into another crystal's structure, and relaxing or resizing it with learned potentials"}, "values": {"electron_frohlich_coupling": 4.83, "electron_polaron_binding_meV": 361, "electron_polaron_mass_m_e": null, "hole_frohlich_coupling": 4.3, "hole_polaron_binding_meV": 317, "hole_polaron_mass_m_e": null, "mean_longitudinal_polar_phonon_meV": 69}, "ground_state": {"method": "r²SCAN", "program": "dft", "energy_above_hull_meV_per_atom": 2, "magnetic_order": "none"}, "notes_on_the_results": {"notes": ["ε∞ is 4.48 and ε₀ is 34.6, and 1/ε∞ − 1/ε₀, as a mean over directions, is 0.194. The longitudinal polar modes that screen most lie between 49 and 86 meV.", "Electrons: the conductivity mass is 2.3, and α uses ⟨√m⟩² = 3.1. Summed over the polar modes, α is 4.83, and with a mean phonon of 70 meV the length √(ħ/2mω) is 4.2 Å. The polaron is bound by 361 meV, and its mass is 16. With the band's anisotropy, the coupling adds to the polaron's mass, to first order, as α = 6.82 would in a round band. By direction and band, the masses run from about 1.0 to 45 or more, so one mass stands for them only roughly. The polaron's mass counts as no value, since at so strong a coupling it rises steeply with any error in α, and the carrier may trap itself.", "Holes: the conductivity mass is 2.3, and α uses ⟨√m⟩² = 2.4, over 2 bands. Summed over the polar modes, α is 4.30, and with a mean phonon of 69 meV the length √(ħ/2mω) is 4.8 Å. The polaron is bound by 317 meV, and its mass is 8.8. With the band's anisotropy, the coupling adds to the polaron's mass, to first order, as α = 5.61 would in a round band. The bands' mixing, which is left out, would make the polaron heavier. By direction and band, the masses run from about 0.98 to 16 or more, so one mass stands for them only roughly. The polaron's mass counts as no value, since at so strong a coupling it rises steeply with any error in α, and the carrier may trap itself. The conductivity mass and the polaron's mass are unsure, since they depend on how the band is interpolated and averaged between the calculated directions. At 0.75 Å⁻¹ from this edge the band is still within 0.05 eV of it, where even the heaviest fitted mass would put it 0.14 eV away. So the band is flatter along that way than the model takes it to be, or has another valley there, and these carriers' values are rough.", "Each band within 0.12 eV of an edge is calculated out to 0.4 Å⁻¹ from it, and interpolated smoothly between the calculated directions. The conductivity mass is from the carriers' mean squared speed in those bands, by Boltzmann's weights. Their kT is set to two fifths of the phonons' energy, so that a parabolic band's current would be carried at that energy.", "For the coupling and the range of masses, a band is taken as a parabola in each direction, which understates α and the polaron's mass where it flattens further out. Where it doesn't reach the phonons' energy, the parabola is fitted where it comes nearest to that, and is rough. In the coupling, a split-off band counts by its Boltzmann factor at 300 K, or is left out if it's over 0.04 eV away and flat in some direction. A polaron's mass is the conductivity mass times the factor that Feynman's whole solution gives for the ellipsoid that best fits its band."]}, "run_times": {"this_property": ["r²SCAN DFPT Γ-point phonons, permittivity and Born charges with their ground state (20 atoms, 32 k-points, further k-points of its own for the field's response): 80 s on 16 vCPUs (Intel Xeon).", "r²SCAN single point with band energies, 2 runs (20 atoms, 32 k-points): 21 s (bands at 56 k-points) and 46 s (bands at 197 k-points) on 16 vCPUs (Intel Xeon).", "r²SCAN single point with band energies (20 atoms, 32 k-points, bands at 1 k-point): 16 s on 4 vCPUs (Intel Xeon).", "Together these used 40 vCPU-minutes."]}}